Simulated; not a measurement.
{"formula": "Ba2Au4GaSi3", "space_group": "P-4m2", "property": "electric field gradients and quadrupole couplings", "method": {"name": "r²SCAN", "program": "dft", "known_error": "These runs use's own PAW data, which differ from the ground state's."}, "notes": ["The gradients are for atoms at rest. Vzz is the tensor's principal value of largest size. A coupling is the size of eQVzz/h, for the isotope's tabulated quadrupole moment Q (Stone, IAEA, INDC(NDS)-0833, 2021). A site's number counts its element's sites in the structure's order.", "Spin–orbit coupling is left out, which can move the gradients at and beside Au. In our tests it moved some heavy elements' by next to nothing, and Bi's in Bi₂Se₃ by over half."], "caution": "Some of these results are doubtful; see the notes after them.", "values": {"sites": {"Ba": {"Vzz_1e21_V_per_m2": 3.31, "asymmetry": 0.35, "isotope": "137Ba", "quadrupole_coupling_size_MHz": 18.9, "highest_NQR_line_MHz": 9.65}, "Au1": {"Vzz_1e21_V_per_m2": -2.06, "asymmetry": 0.0, "Vzz_axis": "along c", "isotope": "197Au", "quadrupole_coupling_size_MHz": 27.2, "highest_NQR_line_MHz": 13.6}, "Au2": {"Vzz_1e21_V_per_m2": -1.47, "asymmetry": 0.0, "Vzz_axis": "along c", "isotope": "197Au", "quadrupole_coupling_size_MHz": 19.5, "highest_NQR_line_MHz": 9.75}, "Au3": {"Vzz_1e21_V_per_m2": 8.09, "asymmetry": 0.0, "Vzz_axis": "at right angles to c", "isotope": "197Au", "quadrupole_coupling_size_MHz": 107, "highest_NQR_line_MHz": 53.5}, "Ga": {"Vzz_1e21_V_per_m2": -4.88, "asymmetry": 0.0, "isotope": "69Ga", "quadrupole_coupling_size_MHz": 20.2, "highest_NQR_line_MHz": 10.1}, "Si1": {"Vzz_1e21_V_per_m2": -2.86, "asymmetry": 0.0}, "Si2": {"Vzz_1e21_V_per_m2": 0.86, "asymmetry": 0.66}}}, "structure": {"cell": {"a": 4.54, "c": 10.483}, "sites": [["Ba", "2g", 0, 0.5, 0.2494], ["Au", "1a", 0, 0, 0], ["Au", "1b", 0.5, 0.5, 0], ["Au", "2g", 0, 0.5, 0.6268], ["Ga", "1c", 0.5, 0.5, 0.5], ["Si", "1d", 0, 0, 0.5], ["Si", "2g", 0, 0.5, 0.8756]], "relaxed_in": "r²SCAN", "starting_structure": "a calculated one from the Alexandria database"}, "ground_state": {"method": "r²SCAN", "program": "dft", "energy_above_hull_meV_per_atom": 41, "magnetic_order": "none"}, "notes_on_the_results": {"notes": ["At Au1, a coarser mesh of k-points changes the gradient by 8%.", "At Au2, a coarser mesh of k-points changes the gradient by 6%.", "By Löwdin's projections in the DFT code, Au1's d orbitals hold 9.58 electrons, and dxy + dx²−y² − (dxz + dyz)/2 − dz² is +0.01, with z along the axis of Vzz; Au2's d orbitals hold 9.58 electrons, and dxy + dx²−y² − (dxz + dyz)/2 − dz² is 0.00, with z along the axis of Vzz; Au3's d orbitals hold 9.52 electrons, and dxy + dx²−y² − (dxz + dyz)/2 − dz² is 0.00, with z along the axis of Vzz. These counts move charge from anions to cations, so they compare only between sites with like neighbours, and to about 0.03 electron. A positive imbalance makes Vzz more positive, but uneven p orbitals, which aren't counted, often outweigh it.", "The gradient at Au1, Au2 and Au3 is less sure than the known error says. Those of linear gold(I) were 11 to 38% too small, and those of square-planar gold(III) up to 1.9 mm/s off, most of all where the measured one is near zero.", "At Ba, Ga, Si1 and Si2, a coarser mesh of k-points may change the gradient by up to a quarter, or by 0.04 × 10²¹ V/m² where it is small."]}, "run_times": {"this_property": ["r²SCAN single point with electric field gradients (10 atoms, 1,960 k-points): 80 s on 4 vCPUs (Intel Xeon).", "r²SCAN single point with electric field gradients on a coarser k-mesh as a check (10 atoms, 864 k-points): 89 s on 4 vCPUs (Intel Xeon).", "r²SCAN single point (10 atoms, 384 k-points): 33 s on 4 vCPUs (AMD EPYC).", "Together these used 13 vCPU-minutes."]}}